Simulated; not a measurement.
{"step": "AlH2(N(CH3)3)* → AlH(N(CH3)3)* + H*", "face": "Ir(111)", "about": "Part of a network of reactions for the thermal atomic layer deposition of Ir on itself. The slab was cut from the crystal at rev-vdW-DF2's lattice (a = 3.859 Å), and is 11.1 Å thick, with its lowest 67% of atoms held. In rev-vdW-DF2's tests of this slab with Cl, CO and an adatom, a finer k-mesh than the energies' moved an energy of adsorption by up to 0.02 eV (1.0%), a wider cell (where the site was the same) by 0.05 eV (2.3%), and more held layers by 0.06 eV (2.9%), where the percentages are of those energies' mean size.", "method": "Plane-wave PAW DFT in our DFT code. rev-vdW-DF2 made the structures and vibrations, from starts that learned potentials proposed, and r²SCAN+rVV10, optB88-vdW and RPBE are single points on those structures. optB88-vdW is close kin to rev-vdW-DF2, so their agreement shows little, and RPBE has no dispersion, so it binds large fragments too weakly. A star marks what is adsorbed. Each fragment is alone in its cell on a clean face, where a film that grows is crowded and rough. Energies are electronic, with no zero-point energy unless they say so. The slab is Ir96, with its lowest 64 atoms held, in a cell of 1.03 nm² by 30 Å, with a dipole correction. Its k-mesh is 2×2 shifted for structures and 3×3 shifted for energies, which are extrapolated from a Gaussian smearing of 0.2 eV. Each energy had a search for lower electronic states. rev-vdW-DF2's also tested for a magnet, and the other methods have spin only where it found one. Wavenumbers are with the slab held still, so by the reduced mass the stretch of a bond to one of its atoms is too low, by up to about half where that atom is much the lighter. Reactants and products are each at their lowest found, and apart, from runs that aren't among those timed here. Atoms count as bonded within 1.22 times the sum of their covalent radii plus 0.1 Å, and hollows of different stacking aren't told apart.", "search": "The learned potential PET-MAD began 18 scans and 40 guesses with the bonds half made, and refined the lowest, which it also tried at 24 other places. Another learned potential climbed from 32 copies of the lowest tops. DFT tried 3 of the lowest paths, and a lower one may exist. Moves between sites and conformers are taken to be faster than the step. One calculator jumped between all these structures, which is the likely cause of any warning on its trajectory's energy.", "known_errors": ["Against 15 barriers of small molecules on Ru, Rh, Ir and NiAl, derived from measurements (three are those of functionals that match molecular beams, one of them RPBE), the mean absolute error was 0.41 eV (46% of the mean size) in rev-vdW-DF2, 0.50 (55%) in r²SCAN+rVV10, 0.35 (39%) in optB88-vdW and 0.16 (18%) in RPBE. On average rev-vdW-DF2 put the 7 from the gas 0.56 eV (77%) too low, the 5 splittings on the surface 0.29 eV (31%) too low and the 3 recombinations 0.28 eV (22%) too high. In rev-vdW-DF2, 29 differences between them of over 0.2 eV (0.87 on average) were 58% off, and 86% had the right sign. So rev-vdW-DF2 missed our pass mark (0.2 eV and 25%, with differences under 50% off and 85% right in sign). RPBE met it. Trends between faces are barely tested. No measured case had a halogen, a precursor or a large ligand, or was on Mo or a silicide.", "In all 26 whole reactions that were checked against tabulated enthalpies (of metal halides, carbonyls and RuO₄), all four methods put the way from the gaseous precursor to the film too far uphill, by a mean 1.6 to 1.9 eV a molecule (47% to 57% of the mean size). Their spread doesn't show this error, and how it's shared among the steps is unknown.", "A random 162 steps were searched again on PET-MAD alone, about three times as hard and from another seed. In rev-vdW-DF2 its top was over 0.1 eV lower (about 14% of a typical barrier) in 24, and that much higher in 11. Only 10 of the lower ones were converged saddles that lead to the products, and those were at most 0.5 eV lower.", "As a test of the program alone, VASP made r²SCAN+rVV10 single points on the same structures for 1099 steps of smaller fragments without spin. Its barriers differed from our DFT code's by a mean 0.004 eV (0.6% of their mean size), and by at most 0.03."], "outcome": "The top is a saddle that was converged on DFT's forces, with a negative curvature along its mode. DFT relaxations from its two sides gave the structures before and after it. Those could stop at 0.05 eV/Å, so either may be a shelf and no true minimum.", "top_above_the_reactants_eV": {"rev-vdW-DF2": 0.13, "r²SCAN+rVV10": 0.17, "optB88-vdW": 0.15, "RPBE": 0.13, "range": "0.04 eV, 28% of their mean size (0.04 eV without RPBE)"}, "reaction_energy_eV": {"rev-vdW-DF2": -0.02, "r²SCAN+rVV10": 0.01, "optB88-vdW": -0.03, "RPBE": -0.04, "range": "0.05 eV, of values near zero (0.04 eV without RPBE)", "signs": "too near zero to tell"}, "rates": {"about": "By transition-state theory, at kT/h over the highest in free energy of the top and the two sides, with no tunnelling, diffusion or count of equivalent paths. Where two fragments meet, a constant is per site, and is to be multiplied by both coverages. The adsorbate's atoms vibrate harmonically on a rigid slab, with imaginary modes and those under 50 cm⁻¹ raised to that, which understates the entropy of what is loosely bound.", "°C": [200, 300, 400], "forward": {"rev-vdW-DF2_zero_point_change_to_the_top_eV": -0.06, "rev-vdW-DF2_prefactor_over_the_top_at_300_°C_per_s": "1.2e+13", "log10_rate_constant_per_s": {"rev-vdW-DF2": [12.3, 12.5, 12.6], "r²SCAN+rVV10": [11.9, 12.2, 12.3], "optB88-vdW": [12.1, 12.3, 12.5], "RPBE": [12.3, 12.5, 12.6], "range": [0.4, 0.3, 0.3], "range_without_RPBE": [0.4, 0.3, 0.3]}}, "backward": {"rev-vdW-DF2_zero_point_change_to_the_top_eV": -0.06, "rev-vdW-DF2_prefactor_over_the_top_at_300_°C_per_s": "8.0e+12", "log10_rate_constant_per_s": {"rev-vdW-DF2": [11.9, 12.1, 12.2], "r²SCAN+rVV10": [11.8, 12.1, 12.2], "optB88-vdW": [11.5, 11.8, 12.0], "RPBE": [11.7, 11.9, 12.1], "range": [0.4, 0.3, 0.2], "range_without_RPBE": [0.4, 0.3, 0.2]}}}, "in_rev-vdW-DF2": {"apart": {"AlH2(N(CH3)3)*": "Al to 3 Ir; H to 1 Ir (×2)", "AlH(N(CH3)3)*": "Al to 3 Ir; H to 1 Ir", "H*": "H to 1 Ir"}, "along_the_path": {"before": {"eV_against_the_top_on_the_structures_mesh": -0.13, "parting_Al1–H15_Å": 2.0, "bonded": "Al to 3 Ir; H to 1 Ir (×2)"}, "top": {"eV_against_the_top_on_the_structures_mesh": 0.0, "parting_Al1–H15_Å": 2.83, "bonded": "Al to 3 Ir; H to 1 Ir (×2)"}, "after": {"eV_against_the_top_on_the_structures_mesh": 0.0, "parting_Al1–H15_Å": 2.92, "bonded": "Al to 3 Ir; H to 2 Ir; H to 1 Ir"}}, "at_the_top": {"bonds_to_the_slab_Å": {"Al1–Ir(s)": [2.37, 2.4, 2.44], "H15–Ir(s)": [1.69], "H16–Ir(s)": [1.64]}, "own_bonds_Å": {"Al1–N6": 1.98, "C2–N6": 1.49, "N6–C7": 1.49, "N6–C11": 1.49}, "bader_charge_e": 1.71, "bader_charges_e": {"Al1": 2.08, "C2": 0.27, "N6": -1.17, "C7": 0.26, "C11": 0.28}, "work_function_eV": {"clean": 5.75, "with_it": 3.05}, "d_band_centre_of_the_bonded_atoms_when_clean_eV": -2.13, "largest_move_of_a_slab_atom_Å": 0.17, "wavenumbers_cm-1": "93i 41 47 53 152 157 165 231 269 274 279 283 302 405 407 410 423 569 594 794 970 977 1038 1084 1085 1224 1225 1228 1396 1396 1425 1431 1432 1436 1452 1456 1462 1650 1910 2929 2933 2936 3014 3016 3016 3036 3038 3041", "structure_Å": "Al1 0.00 0.00 1.81; C2 -0.39 -1.43 4.21; H3 -0.53 -1.46 5.30; H4 0.48 -2.04 3.93; H5 -1.28 -1.83 3.70; N6 -0.17 -0.02 3.78; C7 -1.36 0.81 4.12; H8 -1.19 1.84 3.78; H9 -2.24 0.41 3.60; H10 -1.52 0.80 5.21; C11 1.05 0.54 4.41; H12 1.21 1.57 4.04; H13 1.92 -0.07 4.14; H14 0.94 0.56 5.51; H15 0.69 2.70 1.33; H16 1.80 -0.95 1.76; Ir(s) 1.57 -0.82 0.13; Ir(s) 0.11 1.69 0.11; Ir(s) -1.35 -0.82 0.03"}}, "doubts": ["Some of these results are doubtful; see the notes after them."], "notes_on_the_results": {"doubts": ["AlH(N(CH3)3)* is 0.73 eV higher in rev-vdW-DF2 in the lowest pose found with no bond past the usual limit."]}, "run_times": ["a search for a fragment's poses with the learned potential PET-MAD (112 atoms): 959 s on 16 vCPUs (AMD EPYC).", "a search for a step's saddles with the learned potential PET-MAD (112 atoms): 1,429 s on 16 vCPUs (Intel Xeon).", "rev-vdW-DF2 search for a saddle and its ends in our DFT code, with the learned potential PET-MAD choosing the steps (112 atoms): 1,552 s on 16 vCPUs (Intel Xeon).", "rev-vdW-DF2 relaxation of a slab in our DFT code (96 atoms): 58 s on 16 vCPUs (AMD EPYC).", "rev-vdW-DF2 single point on a slab in our DFT code, with a search for lower electronic states, 3 runs (96 to 112 atoms): 37 to 776 s each on 16 vCPUs (AMD EPYC).", "r²SCAN+rVV10 single point on a slab in our DFT code, with a search for lower electronic states, 2 runs (96 to 112 atoms): 276 to 641 s each on 16 vCPUs (AMD EPYC, Intel Xeon).", "optB88-vdW single point on a slab in our DFT code, with a search for lower electronic states, 2 runs (96 to 112 atoms): 70 to 83 s each on 16 vCPUs (AMD EPYC).", "RPBE single point on a slab in our DFT code, with a search for lower electronic states, 2 runs (96 to 112 atoms): 52 to 100 s each on 16 vCPUs (AMD EPYC, Intel Xeon).", "searches for saddles and their ends with a learned potential, and not DFT (112 atoms): 20 s on one shared H100.", "rev-vdW-DF2 force constants of an adsorbate by finite differences in our DFT code, 3 runs (112 atoms): 911 to 1,690 s each on 16 vCPUs (AMD EPYC, Intel Xeon)."]}